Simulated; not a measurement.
{"series": "Ions by the loss of Me from MO2Me2, in the gas", "what_changes": "the central atom, M", "about": "These values are gathered from the members' own records, and the series may have further members that aren't given here. A pair of members is compared in the methods that have both. The methods disagree on it if two put it in opposite orders, each by more than any stated margin, and it's otherwise too close to tell if one is within that margin. Signs are counted likewise. A percentage is null where the mean size is within the margin. Agreement between methods doesn't show that they're right.", "quantities": [{"quantity": "the threshold at 0 K of dissociative attachment, with the electron on what is lost, in eV", "methods_and_checks": ["A threshold is the least energy that an electron has to bring for the parts at rest, with no barrier or resonance calculated, and a negative one means that the step gives out energy. Single points in PySCF, in a triple-zeta basis with diffuse functions (quadruple zeta for CCSD(T)), on ωB97X-D3(BJ) structures, with a shared spin–orbit shift and, unless the value is vertical, zero-point energy. A member may never have been made. Each ion has the lowest form that any start reached. Other isomers weren't searched for, and may lie lower. Thresholds of attachment aren't checked against measurements."], "members": [{"member": "e⁻ + CrO2Me2 → CrO2Me + CH3⁻", "note": "The double hybrid lies 1.99 eV outside the other functionals' range for this value. Either side may be wrong, as where one determinant describes a species badly. In the reference determinant of B2GP-PLYP-D3(BJ), CrO2Me is a mixture of spins (⟨S²⟩ is 1.59, against 0.75 for a pure doublet), which makes B2GP-PLYP-D3(BJ) less sure.", "ωB97M-V": 2.18, "PBE0-D3(BJ)": 2.3, "r²SCAN-D4": 2.56, "B2GP-PLYP-D3(BJ)": 4.55, "CCSD(T)": 2.53}, {"member": "e⁻ + WO2Me2 → WO2Me + CH3⁻", "ωB97M-V": 3.5, "PBE0-D3(BJ)": 3.59, "r²SCAN-D4": 3.54, "B2GP-PLYP-D3(BJ)": 3.61, "CCSD(T)": 3.45}], "agreement": {"margin": 0.05, "all methods": {"on_each_member's_sign": {"agree": 2, "disagree": 0}, "on_each_pair's_order": {"agree": 0, "disagree": 1}}, "PBE0-D3(BJ) against ωB97M-V": {"on_each_member's_sign": {"agree": 2, "disagree": 0}, "on_each_pair's_order": {"agree": 1, "disagree": 0}, "mean_difference": 0.105, "mean_absolute_difference_as_percent_of_the_mean_size": 3.7, "mean_absolute_difference_in_changes_between_members_as_percent_of_their_mean_size": 2.3}, "r²SCAN-D4 against ωB97M-V": {"on_each_member's_sign": {"agree": 2, "disagree": 0}, "on_each_pair's_order": {"agree": 1, "disagree": 0}, "mean_difference": 0.21, "mean_absolute_difference_as_percent_of_the_mean_size": 7.4, "mean_absolute_difference_in_changes_between_members_as_percent_of_their_mean_size": 25.8}, "B2GP-PLYP-D3(BJ) against ωB97M-V": {"on_each_member's_sign": {"agree": 2, "disagree": 0}, "on_each_pair's_order": {"agree": 0, "disagree": 1}, "mean_difference": 1.24, "mean_absolute_difference_as_percent_of_the_mean_size": 43.7, "mean_absolute_difference_in_changes_between_members_as_percent_of_their_mean_size": 171.2}, "CCSD(T) against ωB97M-V": {"on_each_member's_sign": {"agree": 2, "disagree": 0}, "on_each_pair's_order": {"agree": 1, "disagree": 0}, "mean_difference": 0.15, "mean_absolute_difference_as_percent_of_the_mean_size": 7.0, "mean_absolute_difference_in_changes_between_members_as_percent_of_their_mean_size": 30.3}}}, {"quantity": "the threshold at 0 K of dissociative ionisation, in eV", "methods_and_checks": ["A threshold is the least energy that an electron has to bring for the parts at rest, with no barrier or resonance calculated, and a negative one means that the step gives out energy. Single points in PySCF, in a triple-zeta basis with diffuse functions (quadruple zeta for CCSD(T)), on ωB97X-D3(BJ) structures, with a shared spin–orbit shift and, unless the value is vertical, zero-point energy. A member may never have been made. Each ion has the lowest form that any start reached. Other isomers weren't searched for, and may lie lower. The check that follows covers only the members that are marked as within it. On 16 measured thresholds of dissociative ionisation (of halomethanes, three hydrides and three carbonyls), ωB97M-V is off by a mean of 0.25 eV (2.1%), which passes the limit of 3% that was set beforehand, as do its trends."], "members": [{"member": "e⁻ + CrO2Me2 → CrO2Me⁺ (rearranged) + CH3 + 2 e⁻", "note": "CrO2Me⁺ has 1 stretched or broken Cr–C bond (3.04 Å) and 1 new O–C contact at a bonding distance (1.44 Å). So this value isn't comparable with an intact ion's. ωB97M-V is 0.87 eV from CCSD(T) for this value, so the main value is unsure. CCSD(T) is unsure, since its triples move it by 1.39 eV for this value. Its own record has more doubts.", "ωB97M-V": 9.84, "PBE0-D3(BJ)": 9.86, "r²SCAN-D4": 10.71, "B2GP-PLYP-D3(BJ)": 11.63, "CCSD(T)": 10.7}, {"member": "e⁻ + WO2Me2 → WO2Me⁺ + CH3 + 2 e⁻", "ωB97M-V": 12.27, "PBE0-D3(BJ)": 12.12, "r²SCAN-D4": 11.99, "B2GP-PLYP-D3(BJ)": 11.95, "CCSD(T)": 12.02}], "agreement": {"margin": 0.05, "all methods": {"on_each_member's_sign": {"agree": 2, "disagree": 0}, "on_each_pair's_order": {"agree": 1, "disagree": 0}}, "PBE0-D3(BJ) against ωB97M-V": {"on_each_member's_sign": {"agree": 2, "disagree": 0}, "on_each_pair's_order": {"agree": 1, "disagree": 0}, "mean_difference": -0.065, "mean_absolute_difference_as_percent_of_the_mean_size": 0.8, "mean_absolute_difference_in_changes_between_members_as_percent_of_their_mean_size": 7.0}, "r²SCAN-D4 against ωB97M-V": {"on_each_member's_sign": {"agree": 2, "disagree": 0}, "on_each_pair's_order": {"agree": 1, "disagree": 0}, "mean_difference": 0.295, "mean_absolute_difference_as_percent_of_the_mean_size": 5.2, "mean_absolute_difference_in_changes_between_members_as_percent_of_their_mean_size": 47.3}, "B2GP-PLYP-D3(BJ) against ωB97M-V": {"on_each_member's_sign": {"agree": 2, "disagree": 0}, "on_each_pair's_order": {"agree": 1, "disagree": 0}, "mean_difference": 0.735, "mean_absolute_difference_as_percent_of_the_mean_size": 9.5, "mean_absolute_difference_in_changes_between_members_as_percent_of_their_mean_size": 86.8}, "CCSD(T) against ωB97M-V": {"on_each_member's_sign": {"agree": 2, "disagree": 0}, "on_each_pair's_order": {"agree": 1, "disagree": 0}, "mean_difference": 0.305, "mean_absolute_difference_as_percent_of_the_mean_size": 5.0, "mean_absolute_difference_in_changes_between_members_as_percent_of_their_mean_size": 45.7}}}, {"quantity": "the threshold at 0 K of dissociative attachment, with the electron on what remains, in eV", "methods_and_checks": ["A threshold is the least energy that an electron has to bring for the parts at rest, with no barrier or resonance calculated, and a negative one means that the step gives out energy. Single points in PySCF, in a triple-zeta basis with diffuse functions (quadruple zeta for CCSD(T)), on ωB97X-D3(BJ) structures, with a shared spin–orbit shift and, unless the value is vertical, zero-point energy. A member may never have been made. Each ion has the lowest form that any start reached. Other isomers weren't searched for, and may lie lower. Thresholds of attachment aren't checked against measurements."], "members": [{"member": "e⁻ + CrO2Me2 → CrO2Me⁻ + CH3", "note": "ωB97M-V is 0.67 eV from CCSD(T) for this value, so the main value is unsure. CCSD(T) is unsure, since its triples move it by 1.06 eV for this value. Its own record has more doubts.", "ωB97M-V": -0.72, "PBE0-D3(BJ)": -0.61, "r²SCAN-D4": -0.04, "B2GP-PLYP-D3(BJ)": 0.76, "CCSD(T)": -0.05}, {"member": "e⁻ + WO2Me2 → WO2Me⁻ + CH3", "ωB97M-V": 1.56, "PBE0-D3(BJ)": 1.72, "r²SCAN-D4": 1.71, "B2GP-PLYP-D3(BJ)": 1.7, "CCSD(T)": 1.5}], "agreement": {"margin": 0.05, "all methods": {"on_each_member's_sign": {"agree": 1, "disagree": 1}, "on_each_pair's_order": {"agree": 1, "disagree": 0}}, "PBE0-D3(BJ) against ωB97M-V": {"on_each_member's_sign": {"agree": 2, "disagree": 0}, "on_each_pair's_order": {"agree": 1, "disagree": 0}, "mean_difference": 0.135, "mean_absolute_difference_as_percent_of_the_mean_size": 11.8, "mean_absolute_difference_in_changes_between_members_as_percent_of_their_mean_size": 2.2}, "r²SCAN-D4 against ωB97M-V": {"on_each_member's_sign": {"agree": 1, "disagree": 0, "too_close_to_tell": 1}, "on_each_pair's_order": {"agree": 1, "disagree": 0}, "mean_difference": 0.415, "mean_absolute_difference_as_percent_of_the_mean_size": 36.4, "mean_absolute_difference_in_changes_between_members_as_percent_of_their_mean_size": 23.2}, "B2GP-PLYP-D3(BJ) against ωB97M-V": {"on_each_member's_sign": {"agree": 1, "disagree": 1}, "on_each_pair's_order": {"agree": 1, "disagree": 0}, "mean_difference": 0.81, "mean_absolute_difference_as_percent_of_the_mean_size": 71.1, "mean_absolute_difference_in_changes_between_members_as_percent_of_their_mean_size": 58.8}, "CCSD(T) against ωB97M-V": {"on_each_member's_sign": {"agree": 1, "disagree": 0, "too_close_to_tell": 1}, "on_each_pair's_order": {"agree": 1, "disagree": 0}, "mean_difference": 0.305, "mean_absolute_difference_as_percent_of_the_mean_size": 32.0, "mean_absolute_difference_in_changes_between_members_as_percent_of_their_mean_size": 32.0}}}]}